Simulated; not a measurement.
{"series": "The ions of WCl2Brₙ, in the gas", "what_changes": "the number of Br ligands, n", "about": "These values are gathered from the members' own records, and the series may have further members that aren't given here. A pair of members is compared in the methods that have both. The methods disagree on it if two put it in opposite orders, each by more than any stated margin, and it's otherwise too close to tell if one is within that margin. Signs are counted likewise. A percentage is null where the mean size is within the margin. Agreement between methods doesn't show that they're right.", "quantities": [{"quantity": "the vertical ionisation energy, in eV", "methods_and_checks": ["Single points in PySCF, in a triple-zeta basis with diffuse functions (quadruple zeta for CCSD(T)), on ωB97X-D3(BJ) structures, with a shared spin–orbit shift and, unless the value is vertical, zero-point energy. A member may never have been made. The check that follows covers only the members that are marked as within it. On 24 measured vertical ionisation energies of transition metals' compounds (d⁰ and d¹⁰ halides and oxides, metallocenes and two carbonyls), ωB97M-V is off by a mean of 0.22 eV (2.3%), which passes the limit of 5% that was set beforehand, as do its trends."], "members": [{"member": "WCl2", "note": "The triplet of WCl2 lies too close to its quintet to be sure of its spin.", "ωB97M-V": 8.3, "PBE0-D3(BJ)": 8.29, "r²SCAN-D4": 8.16, "B2GP-PLYP-D3(BJ)": 8.17, "CCSD(T)": 8.21}, {"member": "WCl2Br", "ωB97M-V": 8.44, "PBE0-D3(BJ)": 8.35, "r²SCAN-D4": 8.15, "B2GP-PLYP-D3(BJ)": 8.21, "CCSD(T)": 8.31}, {"member": "WCl2Br2", "ωB97M-V": 8.33, "PBE0-D3(BJ)": 8.14, "r²SCAN-D4": 7.97, "B2GP-PLYP-D3(BJ)": 7.92, "CCSD(T)": 8.08}, {"member": "WCl2Br3", "note": "ωB97M-V is 0.35 eV from CCSD(T) for this value, so the main value is unsure.", "ωB97M-V": 8.77, "PBE0-D3(BJ)": 8.42, "r²SCAN-D4": 8.16, "B2GP-PLYP-D3(BJ)": 8.16, "CCSD(T)": 8.42}], "agreement": {"margin": 0.05, "all methods": {"on_each_member's_sign": {"agree": 4, "disagree": 0}, "on_each_pair's_order": {"agree": 2, "disagree": 0, "too_close_to_tell": 4}}, "PBE0-D3(BJ) against ωB97M-V": {"on_each_member's_sign": {"agree": 4, "disagree": 0}, "on_each_pair's_order": {"agree": 5, "disagree": 0, "too_close_to_tell": 1}, "mean_difference": -0.16, "mean_absolute_difference_as_percent_of_the_mean_size": 1.9, "mean_absolute_difference_in_changes_between_members_as_percent_of_their_mean_size": 73.7}, "r²SCAN-D4 against ωB97M-V": {"on_each_member's_sign": {"agree": 4, "disagree": 0}, "on_each_pair's_order": {"agree": 2, "disagree": 0, "too_close_to_tell": 4}, "mean_difference": -0.35, "mean_absolute_difference_as_percent_of_the_mean_size": 4.1, "mean_absolute_difference_in_changes_between_members_as_percent_of_their_mean_size": 97.4}, "B2GP-PLYP-D3(BJ) against ωB97M-V": {"on_each_member's_sign": {"agree": 4, "disagree": 0}, "on_each_pair's_order": {"agree": 2, "disagree": 0, "too_close_to_tell": 4}, "mean_difference": -0.345, "mean_absolute_difference_as_percent_of_the_mean_size": 4.1, "mean_absolute_difference_in_changes_between_members_as_percent_of_their_mean_size": 106.6}, "CCSD(T) against ωB97M-V": {"on_each_member's_sign": {"agree": 4, "disagree": 0}, "on_each_pair's_order": {"agree": 5, "disagree": 0, "too_close_to_tell": 1}, "mean_difference": -0.205, "mean_absolute_difference_as_percent_of_the_mean_size": 2.4, "mean_absolute_difference_in_changes_between_members_as_percent_of_their_mean_size": 59.2}}}, {"quantity": "the adiabatic ionisation energy, in eV", "methods_and_checks": ["Single points in PySCF, in a triple-zeta basis with diffuse functions (quadruple zeta for CCSD(T)), on ωB97X-D3(BJ) structures, with a shared spin–orbit shift and, unless the value is vertical, zero-point energy. A member may never have been made. Each ion has the lowest form that any start reached. Other isomers weren't searched for, and may lie lower. The check that follows covers only the members that are marked as within it. On 23 measured adiabatic ionisation energies of transition metals' compounds (small oxides, carbonyls, Cp compounds and three monofluorides), ωB97M-V is off by a mean of 0.22 eV (2.9%), which passes the limit of 5% that was set beforehand, as do its trends."], "members": [{"member": "WCl2", "note": "The triplet of WCl2 lies too close to its quintet to be sure of its spin.", "ωB97M-V": 8.04, "PBE0-D3(BJ)": 8.02, "r²SCAN-D4": 7.92, "B2GP-PLYP-D3(BJ)": 7.91, "CCSD(T)": 7.98}, {"member": "WCl2Br", "note": "The singlet of WCl2Br⁺ lies too close to its triplet to be sure of its spin.", "ωB97M-V": 8.22, "PBE0-D3(BJ)": 8.12, "r²SCAN-D4": 7.97, "B2GP-PLYP-D3(BJ)": 8.01, "CCSD(T)": 8.15}, {"member": "WCl2Br2", "ωB97M-V": 8.11, "PBE0-D3(BJ)": 7.92, "r²SCAN-D4": 7.79, "B2GP-PLYP-D3(BJ)": 7.77, "CCSD(T)": 7.95}, {"member": "WCl2Br3", "ωB97M-V": 8.59, "PBE0-D3(BJ)": 8.28, "r²SCAN-D4": 8.07, "B2GP-PLYP-D3(BJ)": 8.09, "CCSD(T)": 8.35}], "agreement": {"margin": 0.05, "all methods": {"on_each_member's_sign": {"agree": 4, "disagree": 0}, "on_each_pair's_order": {"agree": 4, "disagree": 1, "too_close_to_tell": 1}}, "PBE0-D3(BJ) against ωB97M-V": {"on_each_member's_sign": {"agree": 4, "disagree": 0}, "on_each_pair's_order": {"agree": 5, "disagree": 1}, "mean_difference": -0.155, "mean_absolute_difference_as_percent_of_the_mean_size": 1.9, "mean_absolute_difference_in_changes_between_members_as_percent_of_their_mean_size": 54.5}, "r²SCAN-D4 against ωB97M-V": {"on_each_member's_sign": {"agree": 4, "disagree": 0}, "on_each_pair's_order": {"agree": 4, "disagree": 1, "too_close_to_tell": 1}, "mean_difference": -0.302, "mean_absolute_difference_as_percent_of_the_mean_size": 3.7, "mean_absolute_difference_in_changes_between_members_as_percent_of_their_mean_size": 72.2}, "B2GP-PLYP-D3(BJ) against ωB97M-V": {"on_each_member's_sign": {"agree": 4, "disagree": 0}, "on_each_pair's_order": {"agree": 5, "disagree": 1}, "mean_difference": -0.295, "mean_absolute_difference_as_percent_of_the_mean_size": 3.6, "mean_absolute_difference_in_changes_between_members_as_percent_of_their_mean_size": 70.5}, "CCSD(T) against ωB97M-V": {"on_each_member's_sign": {"agree": 4, "disagree": 0}, "on_each_pair's_order": {"agree": 5, "disagree": 0, "too_close_to_tell": 1}, "mean_difference": -0.132, "mean_absolute_difference_as_percent_of_the_mean_size": 1.6, "mean_absolute_difference_in_changes_between_members_as_percent_of_their_mean_size": 35.8}}}, {"quantity": "the adiabatic electron affinity, in eV", "methods_and_checks": ["Single points in PySCF, in a triple-zeta basis with diffuse functions (quadruple zeta for CCSD(T)), on ωB97X-D3(BJ) structures, with a shared spin–orbit shift and, unless the value is vertical, zero-point energy. A member may never have been made. Each ion has the lowest form that any start reached. Other isomers weren't searched for, and may lie lower. The check that follows covers only the members that are marked as within it. On 36 measured adiabatic electron affinities of transition metals' compounds (mostly oxides and carbonyls, with only two halides), ωB97M-V is off by a mean of 0.20 eV (9.8%), which passes the limit of 12% that was set beforehand, as do its trends."], "members": [{"member": "WCl2", "note": "The methods disagree on the spin of WCl2⁻: the sextet is lower in PBE0-D3(BJ) and r²SCAN-D4, by up to 0.41 eV. The relaxed WCl2⁻ is taken as the quartet in every method. The triplet of WCl2 lies too close to its quintet to be sure of its spin.", "ωB97M-V": 2.15, "PBE0-D3(BJ)": 1.78, "r²SCAN-D4": 1.65, "B2GP-PLYP-D3(BJ)": 2.03, "CCSD(T)": 2.07}, {"member": "WCl2Br", "ωB97M-V": 1.94, "PBE0-D3(BJ)": 1.87, "r²SCAN-D4": 1.81, "B2GP-PLYP-D3(BJ)": 1.82, "CCSD(T)": 1.94}, {"member": "WCl2Br2", "ωB97M-V": 2.39, "PBE0-D3(BJ)": 2.2, "r²SCAN-D4": 2.03, "B2GP-PLYP-D3(BJ)": 2.14, "CCSD(T)": 2.33}, {"member": "WCl2Br3", "ωB97M-V": 3.71, "PBE0-D3(BJ)": 3.41, "r²SCAN-D4": 3.23, "B2GP-PLYP-D3(BJ)": 3.32, "CCSD(T)": 3.55}], "agreement": {"margin": 0.05, "all methods": {"on_each_member's_sign": {"agree": 4, "disagree": 0}, "on_each_pair's_order": {"agree": 5, "disagree": 1}}, "PBE0-D3(BJ) against ωB97M-V": {"on_each_member's_sign": {"agree": 4, "disagree": 0}, "on_each_pair's_order": {"agree": 5, "disagree": 1}, "mean_difference": -0.232, "mean_absolute_difference_as_percent_of_the_mean_size": 9.1, "mean_absolute_difference_in_changes_between_members_as_percent_of_their_mean_size": 18.2}, "r²SCAN-D4 against ωB97M-V": {"on_each_member's_sign": {"agree": 4, "disagree": 0}, "on_each_pair's_order": {"agree": 5, "disagree": 1}, "mean_difference": -0.368, "mean_absolute_difference_as_percent_of_the_mean_size": 14.4, "mean_absolute_difference_in_changes_between_members_as_percent_of_their_mean_size": 22.2}, "B2GP-PLYP-D3(BJ) against ωB97M-V": {"on_each_member's_sign": {"agree": 4, "disagree": 0}, "on_each_pair's_order": {"agree": 6, "disagree": 0}, "mean_difference": -0.22, "mean_absolute_difference_as_percent_of_the_mean_size": 8.6, "mean_absolute_difference_in_changes_between_members_as_percent_of_their_mean_size": 16.9}, "CCSD(T) against ωB97M-V": {"on_each_member's_sign": {"agree": 4, "disagree": 0}, "on_each_pair's_order": {"agree": 6, "disagree": 0}, "mean_difference": -0.075, "mean_absolute_difference_as_percent_of_the_mean_size": 2.9, "mean_absolute_difference_in_changes_between_members_as_percent_of_their_mean_size": 9.0}}}, {"quantity": "the peak of the total cross section for ionisation by electrons, in Å²", "methods_and_checks": ["The binary-encounter-Bethe (BEB) model, on PySCF's Hartree–Fock orbitals with its threshold moved to DFT's ionisation energy, or on G₀W₀'s levels from ωB97X-D3(BJ). Both have core potentials beyond Ne. On 1 measured peak cross section of a transition metal's compound, BEB on Hartree–Fock's levels is off by 0.30 Å² (2.0%), but that is too few to judge."], "members": [{"member": "WCl2", "note": "The triplet of WCl2 lies too close to its quintet to be sure of its spin.", "BEB on Hartree–Fock's levels": 11.3, "BEB on G₀W₀'s levels": 13.0}, {"member": "WCl2Br", "BEB on Hartree–Fock's levels": 14.2, "BEB on G₀W₀'s levels": 16.5}, {"member": "WCl2Br2", "BEB on Hartree–Fock's levels": 17.7, "BEB on G₀W₀'s levels": 20.4}, {"member": "WCl2Br3", "BEB on Hartree–Fock's levels": 21.0, "BEB on G₀W₀'s levels": 24.8}], "agreement": {"BEB on G₀W₀'s levels against BEB on Hartree–Fock's levels": {"on_each_member's_sign": {"agree": 4, "disagree": 0}, "on_each_pair's_order": {"agree": 6, "disagree": 0}, "mean_difference": 2.62, "mean_absolute_difference_as_percent_of_the_mean_size": 16.4, "mean_absolute_difference_in_changes_between_members_as_percent_of_their_mean_size": 20.6}}}, {"quantity": "the mean static electronic polarisability, in Å³", "methods_and_checks": ["ωB97M-V without its VV10 term, in PySCF, with all electrons in x2c-TZVPPall and diffuse functions. The polarisability is the electronic part alone, from the dipole in small static fields. The check that follows covers only the members that are marked as within it. On 16 measured polarisabilities (of hydrides, halides, three metallocenes and OsO4), ωB97M-V is off by a mean of 0.31 Å³ (3.6%), which passes the limit of 6% that was set beforehand, as do its trends."], "members": [{"member": "WCl2", "note": "The triplet of WCl2 lies too close to its quintet to be sure of its spin.", "ωB97M-V": 10.9}, {"member": "WCl2Br", "ωB97M-V": 13.5}, {"member": "WCl2Br2", "ωB97M-V": 17.7}, {"member": "WCl2Br3", "ωB97M-V": 21.7}]}]}